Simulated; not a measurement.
{"material": "P4₂/nmc Nb₄O₅(101) on Fm-3m NdSe(100)", "family": "joints between two conductors", "design": {"substrate": "NdSe", "film": "Nb4O5", "fit": 1}, "method": "One abrupt interface between two stoichiometric slabs in vacuum, at 0 K, with the film strained to the substrate. Indices are on the axes of each space group's standard setting. Each crystal was relaxed beforehand in r²SCAN+rVV10 in VASP. The learned potential PET-MAD ranked its faces and endings, and with D3 chose the arrangement, and but for magnetic metals and some other magnets set the film's thinning and inner displacements and each slab's far face, which DFT holds as they are. r²SCAN+rVV10 in our DFT code (PAW, 480 eV, dipole correction) relaxed up to 6 Å on each side of the interface, and the same atoms of each slab alone, for up to three pairs of endings. The values are those of the pair with the highest work of separation less the cost of its two cuts, which is the potential's less what the bare slabs gain in DFT.", "check_against_measurements": {"summary": "The works were compared with published values for 30 pairs. The 6 pairs of solid elements, whose values rest on estimated surface energies, were 0.27 J/m² off (root mean square), but the 24 of a metal on a carbide, nitride or boride, mostly measured as liquid drops and then raised by 28% (the median by which the solid metals' calculated surface energies exceed their liquids' measured surface tensions), were 1.3 J/m² too high on average, and their differences hardly beat predicting none (1.15 against 1.26 J/m²). The work functions of 41 faces, nearly all of elements, were 0.31 eV off, and 0.11 eV too low on average. Works between other compounds, and the distance, are unchecked. About a fifth of the library was added after this comparison: most of its magnets, ordered alloys and semimetals, every crystal of over 24 atoms, and those with Pr, Nd or a noble gas.", "properties": {"work of separation": {"bar": "missed, with an error in a change of 1.18 J/m², against a bar of 0.45 and 1.44 for predicting no change", "least_change_taken_as_resolved": "1.45 J/m²"}, "contact potential": {"bar": "missed, with an error in a change of 0.41 eV, against a bar of 0.30 and 0.82 for predicting no change", "least_change_taken_as_resolved": "0.45 eV"}}}, "warnings": ["The 4f electrons of Nd are held in the core, as for a trivalent atom, by pslibrary's PAW files with an added f projector that was set by agreement with VASP.", "Nothing tests how far the two crystals would react in time, or whether this interface could be grown. Other faces, endings or oxygen contents can give very different values."], "substrate": {"formula": "NdSe", "space_group": "Fm-3m", "lattice_lengths_A": [5.956, 5.956, 5.956], "face": "(100)", "cells_in_the_ending": 1, "outer_planes_before_relaxing": "NdSe, NdSe at 3.0 Å", "on_the_relaxed_bare_face": "each element's outermost atom lies at a depth of 0.0 Å for Se and 0.4 Å for Nd", "bare_work_function_eV": 2.59}, "film": {"formula": "Nb4O5", "space_group": "P4_2/nmc", "lattice_lengths_A": [6.645, 6.645, 4.8], "face": "(101)", "cells_in_the_ending": 1, "outer_planes_before_relaxing": "Nb, O₄ at 0.8 Å, Nb₂ at 1.1 Å, Nb at 1.6 Å (the cut goes through a plane of Nb₂, and leaves it partly filled, with Nb)", "on_the_relaxed_bare_face": "each element's outermost atom lies at a depth of 0.0 Å for Nb and 0.4 Å for O", "note": "The lattice lengths are the unstrained crystal's, and the bare levels the strained film's.", "bare_work_function_eV": 3.36}, "fit": "2 cells of Nb₄O₅(101) on 6 of NdSe(100), with [10-1] along [011], in 106.4 Å² and 156 atoms; the film is strained by +2.8% and −4.9% in the plane and +1.2% along its normal", "values": {"work_of_separation_J_per_m2": 2.01, "shortest_distance_across_A": 2.34, "contact_potential_eV": 0.77}, "standard_errors": {"work_of_separation_J_per_m2": 0.23, "contact_potential_eV": 0.12, "shortest_distance_across_A": 0.07}, "definitions": {"work_of_separation_J_per_m2": "The energy to part the interface into two relaxed slabs, with the film still strained.", "shortest_distance_across_A": "The shortest distance between an atom of the substrate and one of the film.", "contact_potential_eV": "The film's work function less the substrate's, on the bare faces that join.", "standard_errors": "Rough allowances for tied endings, a field in a slab, charge in r²SCAN's bands or a semimetal's gap on the k-mesh. They aren't statistical, and leave out the method's own error."}, "search": ["the learned potential PET-MAD, with D3's dispersion, relaxed 32 placings of 2 pairs of endings, and has a work of separation of 1.99 J/m² for this one", "NdSe ends, before relaxing and in one cell of its face, in NdSe, NdSe at 3.0 Å", "Nb₄O₅ ends, before relaxing and in one cell of its face, in Nb, O₄ at 0.8 Å, Nb₂ at 1.1 Å, Nb at 1.6 Å (the cut goes through a plane of Nb₂, and leaves it partly filled, with Nb)", "the potential has no spin, and was given La in place of Nd"], "other_endings": ["in the same DFT with Nb₄O₅ ending in O, Nb at 0.4 Å, Nb₂ at 0.8 Å, O₄ at 1.1 Å (the cut goes through a plane of O₂, and leaves it partly filled, with O), which ranks 0.28 J/m² behind: contact potential +1.01 eV and work of separation 1.55 J/m², with a bare work function of 3.60 eV for Nb₄O₅ and O–Nd nearest across (its joined cell's furthest atom, of O, moved 1.79 Å; less sure, for a rearranged joined cell, a rearranged bare slab and the start of a reaction or of mixing)", "another pair of endings ties with the first, in this ranking or in the potential's alone, so its values could have come first"], "bonding": "shortest distance across 2.34 Å (O–Nd, the film's atom first); contacts within 1.17 times their covalent radii and 0.7 Å of both atoms' shortest: O–Nd 7.5 per nm² at 2.34–2.53 Å, Nb–Se 5.6 per nm² at 2.62–3.10 Å, Nb–Nd 1.9 per nm² at 2.95 Å", "structure": {"cell_A": [[8.423, 0.0, 0.0], [0.0, 12.635, 0.0], [0.0, 0.0, 35.84]], "symbols": "Nd Se Nd Se Nd Se Nd Se Nd Se Nd Se Nd Se Nd Se Nd Se Nd Se Nd Se Nd Se Nd Se Nd Se Nd Se Nd Se Nd Se Nd Se Nd Se Nd Se Nd Se Nd Se Nd Se Nd Se Nb O O O O Nb Nb Nb O O Nb Nb Nb O O O O Nb Nb O O O O Nb Nb Nb O O Nb Nb Nb O O O O Nb Nb O O O O Nb Nb Nb O O Nb Nb Nb O O O O Nb Nb O O O O Nb Nb Nb O O Nb Nb Nb O O O O Nb Nb O O O O Nb Nb Nb O O Nb Nb Nb O O O O Nb Nb O O O O Nb Nb Nb O O Nb Nb Nb O O O O Nb", "substrate_atoms": 48, "positions_from_the_learned_potential_A": [[2.1, 2.11, 6.98], [8.42, 0.01, 6.66], [8.42, 0.0, 9.85], [2.11, 2.11, 9.89], [2.11, 2.11, 12.85], [8.42, 12.63, 13.02], [0.1, 12.63, 16.22], [2.1, 2.1, 15.92], [2.1, 6.32, 6.98], [8.42, 4.22, 6.66], [8.42, 4.21, 9.85], [2.11, 6.32, 9.89], [2.11, 6.33, 12.84], [0.0, 4.22, 13.02], [0.1, 4.22, 16.22], [2.1, 6.38, 15.82], [2.1, 10.54, 6.98], [8.42, 8.43, 6.66], [8.42, 8.43, 9.85], [2.11, 10.53, 9.89], [2.11, 10.52, 12.84], [8.42, 8.42, 13.07], [8.31, 8.42, 16.59], [2.11, 10.46, 15.82], [6.32, 2.11, 6.98], [4.21, 0.01, 6.66], [4.21, 0.0, 9.85], [6.32, 2.11, 9.89], [6.32, 2.1, 12.89], [4.22, 12.62, 12.86], [4.27, 0.12, 15.84], [6.31, 2.1, 16.56], [6.32, 6.32, 6.98], [4.21, 4.22, 6.66], [4.21, 4.21, 9.85], [6.32, 6.32, 9.89], [6.32, 6.32, 12.9], [4.22, 4.22, 12.86], [4.27, 4.09, 15.84], [6.29, 6.29, 16.02], [6.32, 10.54, 6.98], [4.21, 8.43, 6.66], [4.21, 8.43, 9.85], [6.32, 10.53, 9.89], [6.32, 10.52, 12.91], [4.23, 8.42, 13.04], [4.21, 8.42, 16.61], [6.29, 10.56, 16.03], [3.46, 8.42, 29.18], [2.45, 9.97, 28.76], [6.82, 10.09, 28.72], [6.83, 6.75, 28.71], [2.45, 6.87, 28.76], [0.38, 6.49, 28.2], [0.38, 10.36, 28.2], [5.92, 8.42, 28.01], [4.24, 5.26, 27.5], [0.21, 8.42, 27.78], [6.32, 5.26, 27.3], [3.45, 6.99, 26.83], [3.45, 9.85, 26.83], [1.48, 10.25, 26.4], [5.61, 9.73, 26.47], [5.61, 7.11, 26.47], [1.48, 6.59, 26.4], [0.08, 5.26, 25.61], [0.92, 8.42, 25.56], [7.96, 9.75, 24.77], [3.81, 10.23, 24.8], [3.81, 6.61, 24.8], [7.96, 7.09, 24.77], [5.95, 6.59, 24.48], [5.95, 10.25, 24.48], [3.1, 8.42, 24.02], [1.2, 5.26, 23.74], [5.27, 8.42, 23.56], [3.38, 5.26, 23.3], [0.51, 7.1, 22.85], [0.51, 9.74, 22.85], [6.93, 10.24, 22.56], [2.67, 9.77, 22.52], [2.67, 7.07, 22.52], [6.93, 6.6, 22.56], [5.59, 5.25, 21.76], [6.39, 8.42, 21.68], [5.06, 9.78, 20.84], [0.85, 10.24, 20.88], [0.85, 6.6, 20.89], [5.06, 7.06, 20.84], [3.06, 6.69, 20.52], [3.06, 10.14, 20.52], [0.14, 8.42, 20.08], [6.75, 5.21, 19.88], [2.23, 8.42, 19.84], [0.6, 5.27, 19.42], [6.15, 7.11, 19.01], [6.15, 9.72, 19.01], [4.02, 9.86, 18.53], [8.18, 9.85, 18.5], [8.18, 6.99, 18.49], [4.03, 6.97, 18.53], [2.9, 5.38, 18.12], [3.46, 2.1, 29.18], [2.45, 3.65, 28.76], [6.82, 3.77, 28.72], [6.83, 0.43, 28.71], [2.45, 0.56, 28.76], [0.38, 0.17, 28.2], [0.38, 4.04, 28.2], [5.92, 2.1, 28.01], [4.24, 11.58, 27.5], [0.21, 2.1, 27.78], [6.32, 11.58, 27.3], [3.45, 0.68, 26.83], [3.45, 3.53, 26.83], [1.48, 3.93, 26.4], [5.61, 3.41, 26.47], [5.61, 0.8, 26.47], [1.48, 0.28, 26.4], [0.08, 11.58, 25.61], [0.92, 2.1, 25.56], [7.96, 3.43, 24.77], [3.81, 3.91, 24.8], [3.81, 0.3, 24.8], [7.96, 0.77, 24.77], [5.95, 0.27, 24.48], [5.95, 3.93, 24.48], [3.1, 2.1, 24.02], [1.2, 11.58, 23.74], [5.27, 2.1, 23.56], [3.38, 11.58, 23.3], [0.52, 0.79, 22.83], [0.52, 3.41, 22.83], [6.93, 3.9, 22.54], [2.67, 3.45, 22.5], [2.67, 0.75, 22.5], [6.93, 0.3, 22.54], [5.59, 11.59, 21.76], [6.4, 2.1, 21.61], [5.04, 3.46, 20.81], [0.87, 3.9, 20.84], [0.87, 0.3, 20.84], [5.04, 0.75, 20.81], [3.06, 0.35, 20.49], [3.06, 3.85, 20.49], [0.16, 2.1, 19.96], [6.74, 11.63, 19.87], [2.33, 2.1, 19.8], [0.6, 11.57, 19.42], [6.15, 0.74, 18.97], [6.15, 3.47, 18.96], [4.08, 3.84, 18.44], [8.16, 3.6, 18.45], [8.16, 0.6, 18.45], [4.08, 0.36, 18.44], [2.91, 11.46, 18.13]], "relaxed_positions_A": [[2.1, 2.11, 6.98], [8.42, 0.01, 6.66], [8.42, 0.0, 9.85], [2.11, 2.11, 9.89], [2.13, 2.11, 12.84], [8.41, 12.66, 12.9], [0.12, 12.67, 16.02], [2.12, 2.1, 15.8], [2.1, 6.32, 6.98], [8.42, 4.22, 6.66], [8.42, 4.21, 9.85], [2.11, 6.32, 9.89], [2.09, 6.31, 12.74], [-0.01, 4.19, 12.9], [0.12, 4.18, 16.02], [2.1, 6.43, 15.63], [2.1, 10.54, 6.98], [8.42, 8.43, 6.66], [8.42, 8.43, 9.85], [2.11, 10.53, 9.89], [2.09, 10.54, 12.74], [8.4, 8.42, 12.97], [8.27, 8.42, 16.45], [2.1, 10.41, 15.63], [6.32, 2.11, 6.98], [4.21, 0.01, 6.66], [4.21, 0.0, 9.85], [6.32, 2.11, 9.89], [6.25, 2.11, 13.13], [4.21, 12.62, 12.77], [4.3, 0.19, 15.7], [6.39, 2.1, 16.27], [6.32, 6.32, 6.98], [4.21, 4.22, 6.66], [4.21, 4.21, 9.85], [6.32, 6.32, 9.89], [6.31, 6.31, 12.8], [4.21, 4.22, 12.77], [4.3, 4.02, 15.7], [6.29, 6.28, 15.84], [6.32, 10.54, 6.98], [4.21, 8.43, 6.66], [4.21, 8.43, 9.85], [6.32, 10.53, 9.89], [6.31, 10.53, 12.8], [4.22, 8.42, 12.92], [4.2, 8.42, 16.5], [6.29, 10.56, 15.84], [3.46, 8.42, 29.0], [2.45, 9.97, 28.58], [6.82, 10.09, 28.53], [6.83, 6.75, 28.53], [2.45, 6.88, 28.58], [0.38, 6.49, 28.02], [0.38, 10.36, 28.02], [5.92, 8.42, 27.82], [4.24, 5.26, 27.32], [0.21, 8.42, 27.6], [6.32, 5.26, 27.12], [3.44, 7.0, 26.65], [3.44, 9.85, 26.65], [1.48, 10.25, 26.21], [5.61, 9.73, 26.29], [5.61, 7.12, 26.29], [1.48, 6.6, 26.22], [0.08, 5.26, 25.43], [0.92, 8.42, 25.38], [7.96, 9.75, 24.58], [3.81, 10.23, 24.61], [3.81, 6.62, 24.61], [7.96, 7.09, 24.58], [5.95, 6.59, 24.3], [5.95, 10.25, 24.3], [3.09, 8.42, 23.84], [1.19, 5.26, 23.56], [5.27, 8.42, 23.38], [3.38, 5.26, 23.1], [0.52, 7.1, 22.66], [0.52, 9.74, 22.66], [6.94, 10.25, 22.37], [2.68, 9.76, 22.33], [2.68, 7.08, 22.33], [6.94, 6.59, 22.37], [5.61, 5.25, 21.53], [6.41, 8.42, 21.53], [5.07, 9.74, 20.68], [0.87, 10.24, 20.69], [0.87, 6.6, 20.69], [5.07, 7.1, 20.68], [3.08, 6.69, 20.34], [3.08, 10.15, 20.34], [0.17, 8.42, 19.88], [6.73, 5.21, 19.71], [2.23, 8.42, 19.58], [0.59, 5.26, 19.24], [6.13, 7.13, 18.82], [6.13, 9.71, 18.82], [4.06, 9.92, 18.33], [8.17, 9.86, 18.32], [8.17, 6.99, 18.32], [4.06, 6.93, 18.33], [2.87, 5.37, 17.9], [3.46, 2.11, 29.0], [2.45, 3.65, 28.58], [6.82, 3.77, 28.53], [6.83, 0.44, 28.53], [2.45, 0.56, 28.58], [0.38, 0.17, 28.02], [0.38, 4.04, 28.02], [5.92, 2.11, 27.82], [4.24, 11.58, 27.32], [0.21, 2.11, 27.6], [6.32, 11.58, 27.12], [3.44, 0.68, 26.65], [3.44, 3.53, 26.65], [1.48, 3.93, 26.21], [5.61, 3.41, 26.29], [5.61, 0.8, 26.29], [1.48, 0.28, 26.22], [0.08, 11.58, 25.43], [0.92, 2.1, 25.38], [7.96, 3.43, 24.58], [3.81, 3.91, 24.61], [3.81, 0.3, 24.61], [7.96, 0.77, 24.58], [5.95, 0.27, 24.3], [5.95, 3.94, 24.3], [3.09, 2.1, 23.84], [1.19, 11.58, 23.56], [5.27, 2.1, 23.38], [3.38, 11.58, 23.1], [0.52, 0.79, 22.64], [0.52, 3.41, 22.64], [6.94, 3.92, 22.35], [2.69, 3.45, 22.31], [2.69, 0.76, 22.31], [6.94, 0.29, 22.34], [5.61, 11.59, 21.53], [6.42, 2.1, 21.46], [5.07, 3.43, 20.61], [0.9, 3.9, 20.66], [0.9, 0.3, 20.66], [5.07, 0.77, 20.61], [3.09, 0.33, 20.3], [3.09, 3.87, 20.3], [0.18, 2.1, 19.77], [6.73, 11.63, 19.71], [2.33, 2.1, 19.59], [0.59, 11.58, 19.24], [6.12, 0.78, 18.74], [6.12, 3.42, 18.74], [4.13, 3.88, 18.22], [8.16, 3.62, 18.27], [8.16, 0.59, 18.26], [4.13, 0.33, 18.22], [2.87, 11.48, 17.9]], "largest_force_eV_per_A": 0.113}, "run_times": ["structure search with the learned potential PET-MAD and D3 (156 atoms): 500 s on 16 vCPUs (AMD EPYC).", "r²SCAN+rVV10 relaxation of a slab in our DFT code, 5 runs (48 to 156 atoms): 47 to 745 s each on 16 vCPUs (AMD EPYC, Intel Xeon).", "r²SCAN+rVV10 single point of a slab in our DFT code, 4 runs (48 to 156 atoms): 35 to 437 s each on 16 vCPUs (AMD EPYC).", "r²SCAN+rVV10 single point of a slab in our DFT code (156 atoms): 486 s on 60 vCPUs (Intel Xeon)."]}